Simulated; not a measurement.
{"formula": "K2C2O4·H2O", "space_group": "C2/c", "property": "band gap under pressure", "method": {"name": "r²SCAN, from cells of slightly less and more volume with the shape and atoms relaxed, at 0 K", "program": "dft", "known_error": "In our tests of r²SCAN on nine mostly stiff crystals without moments, the gap's dE/d ln V was on average 1.0 eV from the measured one and its dE/dP 7 meV per GPa, though a soft crystal's error per GPa can be many times that."}, "notes": ["The remaining notes are on the crystal's structure and ground state.", "The gap in r²SCAN is typically 20 to 30% too narrow, by our tests."], "caution": "Some of these results are doubtful; see the notes after them.", "structure": {"cell": {"a": 8.907, "b": 6.318, "c": 10.511, "beta": 109.75}, "sites": [["K", "8f", 0.1365, 0.1603, 0.1346], ["H", "8f", 0.0354, 0.4168, 0.691], ["C", "8f", 0.2302, 0.3244, 0.5523], ["O", "4e", 0, 0.4891, 0.25], ["O", "8f", 0.1167, 0.2665, 0.5904], ["O", "8f", 0.1857, 0.0139, 0.4084]], "relaxed_in": "r²SCAN", "starting_structure": "a calculated one from the Materials Project"}, "values": {"gap_slope_with_pressure_meV_per_GPa": -23.1, "gap_slope_with_log_volume_eV": 0.59, "least_direct_gap_slope_with_log_volume_eV": 0.67, "hydrostatic_bulk_modulus_GPa": 25.5}, "ground_state": {"method": "r²SCAN", "program": "dft", "energy_above_hull_meV_per_atom": 46, "band_gap_eV": 3.97, "magnetic_order": "none"}, "notes_on_the_results": {"notes": ["With 2% less and more volume (steps of 0.02 in ln V), and the shape and atoms relaxed, the pressure changes by +0.54 and −0.48 GPa, which is a bulk modulus of 25.5 GPa. Each 1% of volume changes a by 0.36%, b by 0.35% and c by 0.18%, and the angles too.", "The r²SCAN gap changes by −12 meV when squeezed and by +11 meV when stretched, so dE/d ln V is 0.59 eV and dE/dP is −23.1 meV per GPa.", "The least direct gap changes by −14 meV when squeezed and by +13 meV when stretched, so its dE/d ln V is 0.67 eV and its dE/dP is −26.2 meV per GPa.", "A slope of under 1 eV in the volume is within the method's error, so even its sign is unsure."]}, "run_times": {"this_property": ["r²SCAN relaxation in a fixed cell, 7 runs (22 atoms, 147 k-points): from 11 s (2 steps) to 25 s (6 steps) on 16 vCPUs (AMD EPYC), summing to 2.2 min.", "r²SCAN single point with band energies, 3 runs (22 atoms, bands at 52 k-points): from 8 s to 10 s (both of those: 36 k-points) on 16 vCPUs (AMD EPYC), summing to 27 s.", "Together these used 42 vCPU-minutes."]}}